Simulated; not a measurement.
{"formula": "TlPuO3(SeO3)", "space_group": "P1", "property": "band gap", "method": {"name": "HSE06, without phonons or spin–orbit coupling", "program": "dft", "known_error": "We have no test on such magnets, and in our tests on four magnetic dioxides of actinides HSE06 missed the measured gap by 0.3 eV on average."}, "notes": ["The least direct gap is taken within one spin.", "HSE06's band edges were sought on its k-mesh, at points where the ground state's bands lie at or near their edges, and where its own levels pointed to a narrower gap. So a place that symmetry doesn't fix is usually taken from those bands, and is only rough.", "Spin–orbit coupling, which is left out, splits a partly filled f shell, and may change this gap markedly.", "Coordinates of k are in the reciprocal axes of the conventional cell.", "The remaining notes are on the crystal's structure and ground state.", "A partly filled 5f shell has several states in r²SCAN, and a calculation can end in one that is up to 0.1 eV per atom above the lowest, with another gap and another ranking of the magnetic orders.", "r²SCAN puts the filled 5f levels of plutonium too high and the empty ones too low, so the real gap may be much wider than r²SCAN's, as it was by 1.5 to 2 eV in our tests of three dioxides.", "r²SCAN can choose the wrong magnetic order, or give one to a crystal that really has none."], "caution": "The crystal's structure or ground state is in some doubt; see the notes after the results.", "values": {"band_gap_eV": 2.48, "gap_type": "indirect, but nearly direct", "valence_top_at": "near k = (0.25, 0.25, 0.25)", "conduction_bottom_at": "zone-boundary point k = (0, 0.5, −0.5)", "least_direct_gap_eV": 2.51, "least_direct_gap_at": "near k = (0.25, 0.25, 0.25)", "band_gap_with_spin_orbit_eV": null}, "structure": {"cell": {"a": 5.245, "b": 5.934, "c": 6.335, "alpha": 121.63, "beta": 91.7, "gamma": 90.79}, "sites": [["Tl", "1a", 0, 0, 0], ["Pu", "1a", 0.5337, 0.6411, 0.3176], ["Se", "1a", 0.5436, 0.247, 0.5627], ["O", "1a", 0.3311, 0.3623, 0.0672], ["O", "1a", 0.3193, 0.6943, 0.5502], ["O", "1a", 0.3587, 1.0045, 0.3168], ["O", "1a", 0.7366, 0.3584, 0.4221], ["O", "1a", 0.735, 1.0264, 0.5934], ["O", "1a", 0.7659, 0.5983, 0.102]], "relaxed_in": "r²SCAN", "starting_structure": "a calculated one from the Alexandria database"}, "ground_state": {"method": "r²SCAN", "program": "dft", "energy_above_hull_meV_per_atom": 154, "band_gap_eV": 1.58, "band_gap_with_spin_orbit_eV": 1.22, "magnetic_order": "ferromagnetic", "kind_of_order_is_decided_in_this_method": false}, "notes_on_the_results": {"notes": ["Both edges belong to the majority spin.", "HSE06 with spin–orbit coupling isn't set up here for magnets. The change that the coupling makes in r²SCAN would leave a gap of 2.12 eV, but what it does to this partly filled shell there needn't hold in HSE06.", "The remaining notes are on the crystal's structure and ground state.", "The ground state's moments on plutonium are the spins alone, without the orbital moments that spin–orbit coupling brings. The real moments on plutonium, and their order, may be quite different, or they may vanish.", "The magnetic order is undecided, since the lowest states are too close to rank with confidence.", "The gap depends on the order: in r²SCAN and on the same k-points, another state, with opposed spins and no net moment, has a gap that is 0.05 eV wider."]}, "run_times": {"this_property": ["HSE06 single point with band energies (9 atoms, 48 k-points, bands at 7 k-points, spin-polarised): 5.7 min on 16 vCPUs (Intel Xeon).", "PBEsol+U single point, 2 runs (9 atoms, 3×3×3 k-mesh, spin-polarised): 37 to 43 s each on 4 vCPUs (Intel Xeon).", "PBEsol+U search for the lowest filling of the orbitals (9 atoms, 3×3×3 k-mesh, spin-polarised, light settings): 62 s on 4 vCPUs (Intel Xeon).", "HSE06 single point (9 atoms, 48 k-points, spin-polarised): 3.6 min on 16 vCPUs (Intel Xeon).", "Together these used 2.6 vCPU-hours."]}}